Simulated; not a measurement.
{"formula": "LiTl2V3F12", "space_group": "R-3m", "property": "orbital make-up of the electronic states", "method": {"name": "r²SCAN+U (U = 1 eV on V), with Löwdin's projections of the states", "program": "our DFT code", "known_error": "In our tests on eleven compounds of Cr to Ni, VASP's U, which acts on other orbitals than our DFT code's, gave the d states 1 to 9 points more of the valence edge, in one made the lowest empty state another band's, and moved the d states' centre up by up to 0.4 eV and the anion's p down by up to 0.6 in the five where those were compared, while another choice of orbitals often changes a share by 10 to 60% of itself."}, "notes": ["Our DFT code projects the states on free atoms' orbitals, made orthogonal by Löwdin's method, and our own script averages over energy, so counts and shares are approximate.", "A shell's centre is the mean energy of the middle 80% of its filled states, over all its element's atoms, and its marks are the means around their 10% and 90% points. Its count includes its share of the bonds, so a formally empty shell has one too.", "What a shell has below the lowest energy that is counted, as in the 2s bands of N, O and F, is left out, so its count can be short.", "Energies are from the valence-band top, and states are counted down to −12 eV, or −17 for Tl 6s. A shell may have gaps between its marks, so its centre is a mean and needn't be a level. Weight in a distant band can pull a mark far out, and the centre too.", "The U lowers the filled states of the shell that it acts on and raises the empty ones, so these figures depend on its size.", "The shares of the highest filled and the lowest empty state are means over any states that are degenerate with them. Those within 0.3 eV can differ, since a flatter band nearby can outweigh that state.", "The rest of the states lies in shells that aren't named, such as most elements' outer s, or in no orbital, as between the atoms. Most metals' empty p shells aren't projected on, so their neighbours' counts and shares take in part of that weight.", "These states are calculated without spin–orbit coupling, which would split Tl 6p.", "The remaining notes are on the crystal's structure and ground state.", "In our tests on five chlorides and bromides, the gap in r²SCAN with a U was up to 1.5 eV too narrow. We have tested no fluoride, whose gap may be several eV too narrow.", "r²SCAN+U can choose the wrong magnetic order, or give one to a crystal that really has none."], "caution": "The crystal's structure or ground state is in some doubt; see the notes after the results.", "structure": {"cell": {"a": 7.364, "c": 17.466}, "sites": [["Li", "3a", 0, 0, 0], ["Tl", "6c", 0, 0, 0.3475], ["V", "9d", 0.5, 0, 0.5], ["F", "18h", 0.1275, 0.8725, 0.1886], ["F", "18h", 0.1353, 0.8647, 0.9386]], "relaxed_in": "r²SCAN+U (U = 1 eV on V)", "starting_structure": "a calculated one from the Alexandria database"}, "values": {"filled_shells": {"Tl 6s": {"electrons_per_atom": 1.9, "centre_eV": -4.46, "lower_mark_eV": -6.5, "upper_mark_eV": -3.3}, "Tl 6p": {"electrons_per_atom": 0.3, "centre_eV": -5.12, "lower_mark_eV": -6.5, "upper_mark_eV": -2.7}, "V 3d": {"electrons_per_atom": 2.9, "centre_eV": -2.75, "lower_mark_eV": -6.8, "upper_mark_eV": -0.3}, "F 2p": {"electrons_per_atom": 5.6, "centre_eV": -5.15, "lower_mark_eV": -6.8, "upper_mark_eV": -3.8}}, "shares_within_0.3_eV_of_the_valence_band_top_percent": {"V 3d": 78, "F 2p": 20, "Tl 6p": 1, "the rest": 2}, "shares_within_0.3_eV_of_the_conduction_band_bottom_percent": {"V 3d": 87, "F 2p": 11, "Tl 6p": 1, "the rest": 1}, "shares_of_the_highest_filled_state_percent": {"V 3d": 76, "F 2p": 22, "the rest": 2}, "shares_of_the_lowest_empty_state_percent": {"V 3d": 90, "F 2p": 10, "the rest": 1}, "other_spins_edge_below_the_valence_band_top_eV": 3.19, "other_spins_edge_above_the_conduction_band_bottom_eV": 1.33, "top_and_bottom_have_opposite_spins": false}, "ground_state": {"method": "r²SCAN+U", "program": "our DFT code", "energy_above_hull_meV_per_atom": 23, "magnetic_order": "ferromagnetic", "kind_of_order_is_decided_in_this_method": false}, "notes_on_the_results": {"notes": ["The remaining notes are on the crystal's structure and ground state.", "The magnetic order is undecided, since the lowest states are too close to rank with confidence.", "The gap depends on the order: in r²SCAN+U and on the same k-points, another state, with a net moment of 2.0 μB per formula unit, has a gap that is 0.27 eV wider.", "The electrons with a U may settle in several states, and this is the lowest that a search found in this cell."]}, "run_times": {"this_property": ["Our DFT code, r²SCAN+U single point with density of states (18 atoms, 5×5×5 k-mesh, 10×10×10 k-mesh for the density of states, spin-polarised): 27 s on 16 vCPUs (AMD EPYC)."]}}